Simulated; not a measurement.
{"formula": "FeNiRh6", "space_group": "P4/mmm", "property": "relaxed structure and formation energy", "method": {"name": "r²SCAN", "program": "dft", "known_error": "On magnetic metals in our tests, it missed measured formation enthalpies by 0.08 eV per atom and volumes by 2% on average. Its competing phases and elements may have used any of our builds. Put on one zero, their energies agreed within 0.13 meV per atom in nine of ten, but about one magnetic run in fifty ended in another state."}, "notes": ["A learned potential took the relaxation's first steps, and DFT finished it. No distortion of lower symmetry was looked for, except any that an order of spins or orbitals brings, so the crystal may be unstable against one.", "The hull is built from a list of measured and predicted phases of these elements, in the same method. Most of those were relaxed by a learned potential and then loosely by DFT, which in a few left the potential's cell as it was.", "In our tests the cohesive energies of 22 transition metals missed by 0.4 eV per atom on average, and a compound carries its elements' errors in proportion.", "The states at the Fermi level are averaged over about 0.1 eV.", "A label such as Rh1 counts that element's sites, in the structure's order.", "The formation energy is relative to ferromagnetic bcc Fe, ferromagnetic fcc Ni and fcc Rh.", "Our list of phases has no other structure of this formula, so none was compared.", "r²SCAN puts the magnetic metals Cr, Fe and Co too low in energy beside many of their compounds, so one that has been made can seem unstable, most of all where that element is among its competing phases. In our tests, the formation energies of CoSb, Co₂P, Zr₂Co, HfCo₂, FeGe, FeSi and Cr₃Si lay about 0.1 to 0.2 eV per atom above measured ones, but those of Pt's alloys with Cr or Fe (CrPt₃, FePt, FePt₃ and Fe₃Pt) lay about as far below.", "r²SCAN can give a metal moments that are too large, or that the real one lacks, and can choose the wrong order."], "values": {"formation_energy_eV_per_atom": -0.032, "energy_above_hull_meV_per_atom": 35, "cohesive_energy_eV_per_atom": 5.28, "band_gap_eV": 0.0, "states_at_fermi_level_per_eV_per_atom": 1.0, "unenhanced_sommerfeld_coefficient_mJ_per_K2_per_mol_of_atoms": 2.37, "density_g_per_cm3": 11.4, "volume_Å3_per_atom": 13.33, "magnetic_order": "ferromagnetic", "kind_of_order_is_decided_in_this_method": true, "net_moment_μB_per_formula_unit": 6.93, "dimensions_of_bonding": 3, "is_polar": false, "nearest_neighbours_Å": {"Ni–Rh": 2.65, "Rh–Rh": 2.65, "Fe–Rh": 2.66}, "neighbours": {"Fe": "12 Rh (4 at 2.66 and 8 at 2.67 Å) [cuboctahedron]", "Ni": "12 Rh (8 at 2.65 and 4 at 2.66 Å) [cuboctahedron]", "Rh1": "4 Fe at 2.66 Å and 8 Rh at 2.67 Å [cuboctahedron]", "Rh2": "8 Rh at 2.65 Å and 4 Ni at 2.66 Å [cuboctahedron]", "Rh3": "2 Ni at 2.65 Å, 8 Rh (2 at 2.65, 4 at 2.66 and 2 at 2.67 Å) and 2 Fe at 2.67 Å [cuboctahedron]"}, "shortest_distances_of_other_pairs_Å": {"Fe–Ni": 3.76, "Fe–Fe": 3.76, "Ni–Ni": 3.76}, "lowest_mixture_of_other_formulas": [{"formula": "FeRh7", "space_group": "Fm-3m", "share_of_atoms": 0.5, "formation_energy_eV_per_atom": -0.065, "structure_is_from": "Alexandria"}, {"formula": "FeNi2Rh", "space_group": "P4/mmm", "share_of_atoms": 0.25, "formation_energy_eV_per_atom": -0.135, "structure_is_from": "Alexandria"}, {"formula": "Rh", "share_of_atoms": 0.25}], "energy_above_that_mixture_meV_per_atom": 35}, "structure": {"cell": {"a": 3.764, "c": 7.526}, "sites": [["Fe", "1a", 0, 0, 0], ["Ni", "1b", 0, 0, 0.5], ["Rh", "1c", 0.5, 0.5, 0], ["Rh", "1d", 0.5, 0.5, 0.5], ["Rh", "4i", 0, 0.5, 0.2526]], "relaxed_in": "r²SCAN", "before_relaxation": {"source": "a calculated one from the Alexandria database", "space_group": "P4/mmm", "cell": {"a": 3.805, "c": 7.602}, "sites": [["Fe", "1a", 0, 0, 0], ["Ni", "1b", 0, 0, 0.5], ["Rh", "1c", 0.5, 0.5, 0], ["Rh", "1d", 0.5, 0.5, 0.5], ["Rh", "4i", 0, 0.5, 0.2514]]}}, "run_times": {"relaxation_and_ground_state": ["The learned potential PET-OMat, first guess at the structure, which DFT may not use (8 atoms): 9 s on 4 vCPUs (AMD EPYC).", "r²SCAN single point, 8 runs: from 4 s (8 atoms, 100 k-points, spin-polarised) to 19 s (8 atoms, 800 k-points, spin-polarised) on 4 vCPUs (AMD EPYC), summing to 85 s.", "r²SCAN single point, 7 runs (spin-polarised): from 9 s (16 atoms, 243 k-points, light settings) to 1.7 min (32 atoms, 200 k-points) on 16 vCPUs, summing to 3.8 min.", "r²SCAN relaxation, 4 runs (spin-polarised): from 11 s (8 atoms, 384 k-points, 5 steps) to 2.0 min (32 atoms, 98 k-points, 4 steps) on 16 vCPUs, summing to 2.8 min.", "r²SCAN single point with band energies (8 atoms, 800 k-points, bands at 205 k-points, spin-polarised): 12 s on 16 vCPUs (Intel Xeon).", "Together these used 1.9 vCPU-hours."]}}